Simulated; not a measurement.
{"guest": "H", "face": "Pt(111)", "about": "H on the face and between the atoms under it. That bears on whether it gathers at the face of a growing film of Pt, or is buried in it.", "coverage": "1 H atom in the cell, or 2.1 on each nm²", "method": "Plane-wave PAW DFT in VASP 6.6.1, with its usual datasets at 450 eV. rev-vdW-DF2 made the structures, from the proposals of the learned potential PET-MAD. RPBE, BEEF-vdW and r²SCAN+rVV10 are single points on those, with all lengths scaled to each one's own lattice. The face is an ideal one, in a small cell with no other defect, and energies are electronic unless they say otherwise. The slab is Pt42, 11.4 Å thick with its lowest 14 atoms held, in a cell of 0.47 nm² by 24.9 Å. Its k-mesh is 3×3 for structures and 5×5 for energies, which are extrapolated from a Gaussian smearing of 0.2 eV, and have a dipole correction. The slab's runs have no spin, and each state was tested for a magnet from one start in rev-vdW-DF2. Against rev-vdW-DF2's, lengths are +1.0% in RPBE, +1.1% in BEEF-vdW, -0.4% in r²SCAN+rVV10. A depth is measured from the surface that a ball of radius 4 Å traces as it rolls over the film's nuclei. An atom is on the face where that is negative, shallow down to 2.15 Å, and deep from there to 4.3 Å.", "search": "PET-MAD relaxed 130 starts of the atom, on the face and under it, and found 14 minima that leave the other atoms on their sites. DFT relaxed the lowest few of each zone, and also started in up to three shallow holes where PET-MAD has no minimum. A zone's state is the lowest that ended there. Any structure in which whole planes of the film had slid was set aside, even if lower, since these values are for the unfaulted film. PET-MAD then tried 15 bands between near minima, and 48 pushes of the atom. A top is the highest saddle that DFT converged on the lowest route that was found between two states, and was followed down on both sides. A route may begin at any site on the face whose depth is less than −0.8 Å, since moves along the face are taken to be easier. A lower state or route may exist, and a hop this near the face needn't have the bulk's barrier.", "known_errors": ["Our check against measurements, mostly quoted ones, had only lone atoms in pure metals, with no halogen and only two on a lattice site. It added the interstitials' zero-point energies. For the deepest H's energy against the enthalpy of solution in the bulk, in 14 cases (H), rev-vdW-DF2 was off by a mean 0.11 eV (24% of their mean size), and by 21% in the changes between them, which met our mark. The first figure is 42% in RPBE, 52% in BEEF-vdW and 23% in r²SCAN+rVV10. For the face's state against the deepest, beside the enthalpy of segregation, in 15 cases (C, S, Si and H), rev-vdW-DF2 was off by a mean 0.29 eV (23% of their mean size), and by 56% in the changes between them, which missed our mark. The first figure is 25% in RPBE, 25% in BEEF-vdW and 30% in r²SCAN+rVV10. Those on a lattice site were off by 0.70 eV (50%) and 0.75 eV (79%), against measurements that we had marked beforehand as weak.", "For the barriers against measured ones, most of which are of diffusion in the bulk and were set beside the inner hop's, in 15 cases (C, H, N and O), rev-vdW-DF2 was off by a mean 0.24 eV (18% of their mean size), and by 34% in the changes between them, which missed our mark. The first figure is 17% in RPBE, 19% in BEEF-vdW and 19% in r²SCAN+rVV10.", "In random samples, the differences between a case's states and tops moved by a mean 0.01 eV (1% of their mean size) and at most 0.10 eV, in 174 cases, with two more k-points each way in rev-vdW-DF2. Lone atoms' formation energies then moved by a mean 0.01 eV (1% of their mean size) and at most 0.14 eV, in 171 cases. The Bader charges' grid wasn't tested.", "Our DFT code, a second code with its own datasets, differed on the energies between states and tops by a mean 0.02 eV (1% of their mean size) and at most 0.14 eV, in 122 cases, and in r²SCAN+rVV10 by a mean 0.02 eV (1% of their mean size) and at most 0.15 eV, in 122 cases. It didn't repeat the formation energies.", "On lattice sites, a larger slab moved those differences in rev-vdW-DF2 by a mean 0.11 eV (13% of their mean size) and at most 0.53 eV, in 18 cases, and the formation energies by a mean 0.09 eV (5% of their mean size) and at most 0.59 eV, in 20 cases.", "Between the atoms, a larger slab moved those differences in rev-vdW-DF2 by a mean 0.08 eV (4% of their mean size) and at most 0.37 eV, in 9 cases, and the formation energies by a mean 0.05 eV (4% of their mean size) and at most 0.20 eV, in 9 cases.", "With three times the starts, on the same potential, 1 of 119 states and 1 of 15 tops were new or over 0.05 eV lower."], "states": {"on the face": {"formation_energy_eV": {"from": "½ H2, in the gas", "rev-vdW-DF2": -0.5, "RPBE": -0.36, "BEEF-vdW": -0.31, "r²SCAN+rVV10": -0.61, "range": "0.30 eV, 67% of their mean size", "signs": "agree"}, "in_rev-vdW-DF2": {"depth_Å": -1.56, "height_over_the_clean_face's_outermost_atoms_Å": 1.68, "nearest_neighbours_Å": {"Pt": [1.56]}, "bader_charge_e": 0.04, "largest_move_of_a_film_atom_Å": 0.12, "strain_energy_of_the_film_without_its_guests_on_the_structures_mesh_eV": 0.04, "wavenumbers_cm-1": "364 375 2211", "it_and_its_neighbours_Å": "H 0.00 0.00 1.68; Pt 0.00 0.00 0.12"}}, "shallow": {"formation_energy_eV": {"from": "½ H2, in the gas", "rev-vdW-DF2": 0.35, "RPBE": 0.42, "BEEF-vdW": 0.47, "r²SCAN+rVV10": 0.26, "range": "0.21 eV, 56% of their mean size", "signs": "agree"}, "energy_over_that_on_the_face_eV": {"rev-vdW-DF2": 0.85, "RPBE": 0.77, "BEEF-vdW": 0.78, "r²SCAN+rVV10": 0.88, "range": "0.11 eV, 13% of their mean size", "signs": "agree"}, "in_rev-vdW-DF2": {"depth_Å": 1.49, "height_over_the_clean_face's_outermost_atoms_Å": -1.29, "nearest_neighbours_Å": {"Pt": [1.66, 1.93, 1.93, 1.94]}, "bader_charge_e": 0.05, "largest_move_of_a_film_atom_Å": 0.38, "strain_energy_of_the_film_without_its_guests_on_the_structures_mesh_eV": 0.35, "wavenumbers_cm-1": "519 532 1302", "it_and_its_neighbours_Å": "H 0.00 0.00 -1.29; Pt 0.00 0.00 0.38; Pt -1.61 0.32 -2.30; Pt 0.54 -1.55 -2.30; Pt 1.08 1.24 -2.30"}}, "deep": {"formation_energy_eV": {"from": "½ H2, in the gas", "rev-vdW-DF2": 0.63, "RPBE": 0.69, "BEEF-vdW": 0.73, "r²SCAN+rVV10": 0.6, "range": "0.13 eV, 20% of their mean size", "signs": "agree"}, "energy_over_that_on_the_face_eV": {"rev-vdW-DF2": 1.13, "RPBE": 1.05, "BEEF-vdW": 1.04, "r²SCAN+rVV10": 1.21, "range": "0.17 eV, 15% of their mean size", "signs": "agree"}, "in_rev-vdW-DF2": {"depth_Å": 3.04, "height_over_the_clean_face's_outermost_atoms_Å": -3.22, "nearest_neighbours_Å": {"Pt": [1.79, 1.79, 1.81]}, "bader_charge_e": 0.05, "largest_move_of_a_film_atom_Å": 0.11, "strain_energy_of_the_film_without_its_guests_on_the_structures_mesh_eV": 0.16, "wavenumbers_cm-1": "600 839 872", "it_and_its_neighbours_Å": "H 0.00 0.00 -3.22; Pt 1.27 0.75 -2.22; Pt -1.48 -0.20 -2.22; Pt -0.39 1.08 -4.62"}}}, "barriers": {"rates": "By transition-state theory for one atom, at kT/h over the highest in free energy of the top and the two states, with no tunnelling or count of equivalent paths. Only that atom vibrates, harmonically and as in rev-vdW-DF2, with modes under 50 cm⁻¹ raised to that. At a top it has the two modes across its own motion.", "°C": [200, 300, 400], "from the face to the shallow state": {"route": "PET-MAD's route has 1 saddle. DFT tried the tops of 2 routes.", "inward": {"barrier_eV": {"rev-vdW-DF2": 0.93, "RPBE": 0.86, "BEEF-vdW": 0.87, "r²SCAN+rVV10": 1.0, "range": "0.14 eV, 15% of their mean size"}, "rev-vdW-DF2_zero_point_change_to_the_top_eV": -0.1, "rev-vdW-DF2_prefactor_at_300_°C_per_s": "1.1e+13", "log10_rate_constant_per_s": {"rev-vdW-DF2": [4.1, 5.7, 6.9], "RPBE": [4.8, 6.3, 7.4], "BEEF-vdW": [4.8, 6.3, 7.3], "r²SCAN+rVV10": [3.4, 5.1, 6.3], "range": [1.4, 1.2, 1.1]}}, "outward": {"barrier_eV": {"rev-vdW-DF2": 0.08, "RPBE": 0.09, "BEEF-vdW": 0.09, "r²SCAN+rVV10": 0.12, "range": "0.04 eV, of values near zero"}, "rev-vdW-DF2_zero_point_change_to_the_top_eV": -0.06, "rev-vdW-DF2_prefactor_at_300_°C_per_s": "1.6e+13", "log10_rate_constant_per_s": {"rev-vdW-DF2": [12.9, 13.0, 13.1], "RPBE": [12.8, 12.9, 13.0], "BEEF-vdW": [12.8, 12.9, 13.0], "r²SCAN+rVV10": [12.5, 12.7, 12.8], "range": [0.4, 0.3, 0.3]}}, "top_in_rev-vdW-DF2": {"depth_Å": 0.83, "height_over_the_clean_face's_outermost_atoms_Å": -1.01, "nearest_neighbours_Å": {"Pt": [1.69, 1.93, 1.94]}, "bader_charge_e": 0.07, "largest_move_of_a_film_atom_Å": 0.25, "strain_energy_of_the_film_without_its_guests_on_the_structures_mesh_eV": 0.19, "wavenumbers_cm-1": "208 1187", "it_and_its_neighbours_Å": "H 0.00 0.00 -1.01; Pt 0.75 0.86 0.23; Pt -0.91 1.11 -2.31; Pt 1.24 -0.75 -2.31"}, "minima_on_its_two_sides_in_rev-vdW-DF2": {"outer": {"is": "on the face", "depth_Å": -1.21, "eV_against_the_top_on_the_structures_mesh": -0.92}, "inner": {"is": "shallow", "depth_Å": 1.49, "eV_against_the_top_on_the_structures_mesh": -0.08}}}, "from the shallow state to the deep state": {"route": "PET-MAD's route has 3 saddles, of which DFT tried the highest 3.", "inward": {"no_single_barrier_or_rate": "In rev-vdW-DF2 on the structures' mesh, the route passes a minimum 0.84 eV under this state, at a depth of -1.2 Å, from which it has to climb 1.17 eV. That minimum would hold the atom, and the top's height wouldn't give the time that this way takes.", "top_over_this_state_eV": {"rev-vdW-DF2": 0.35, "RPBE": 0.32, "BEEF-vdW": 0.3, "r²SCAN+rVV10": 0.36, "range": "0.06 eV, 18% of their mean size"}}, "outward": {"no_single_barrier_or_rate": "In rev-vdW-DF2 on the structures' mesh, the route passes a minimum 1.10 eV under this state, at a depth of -1.2 Å, from which it has to climb 0.84 eV. That minimum would hold the atom, and the top's height wouldn't give the time that this way takes.", "top_over_this_state_eV": {"rev-vdW-DF2": 0.07, "RPBE": 0.04, "BEEF-vdW": 0.04, "r²SCAN+rVV10": 0.03, "range": "0.04 eV, of values near zero"}}, "top_in_rev-vdW-DF2": {"depth_Å": 2.01, "height_over_the_clean_face's_outermost_atoms_Å": -2.27, "nearest_neighbours_Å": {"Pt": [1.73, 1.73, 1.73]}, "bader_charge_e": 0.01, "largest_move_of_a_film_atom_Å": 0.12, "strain_energy_of_the_film_without_its_guests_on_the_structures_mesh_eV": 0.28, "wavenumbers_cm-1": "1335 1341", "it_and_its_neighbours_Å": "H 0.00 0.00 -2.27; Pt 1.70 -0.33 -2.28; Pt -0.57 1.63 -2.28; Pt -1.13 -1.31 -2.28"}, "minima_on_its_two_sides_in_rev-vdW-DF2": {"outer": {"is": "on the face", "depth_Å": -1.21, "eV_against_the_top_on_the_structures_mesh": -1.17}, "inner": {"is": "deep", "depth_Å": 2.63, "eV_against_the_top_on_the_structures_mesh": -0.11}}}}, "run_times": ["rev-vdW-DF2 single points on a crystal at several volumes in VASP (1 atoms): 353 s on 16 vCPUs (Intel Xeon).", "RPBE single points on a crystal at several volumes in VASP (1 atoms): 21 s on 16 vCPUs (AMD EPYC).", "BEEF-vdW single points on a crystal at several volumes in VASP (1 atoms): 467 s on 16 vCPUs (AMD EPYC).", "r²SCAN+rVV10 single points on a crystal at several volumes in VASP (1 atoms): 132 s on 16 vCPUs (AMD EPYC).", "a search with the learned potential PET-MAD, 6 runs (42 to 43 atoms): 17 to 523 s each on 16 vCPUs (AMD EPYC, Intel Xeon).", "rev-vdW-DF2 relaxation of a slab in VASP, with the learned potential PET-MAD choosing the steps, 11 runs (42 to 43 atoms): 331 to 978 s each on 16 vCPUs (AMD EPYC).", "rev-vdW-DF2 single point on a slab in VASP, with Bader's charges by critic2, 8 runs (42 to 43 atoms): 313 to 872 s each on 16 vCPUs (AMD EPYC, Intel Xeon).", "RPBE, BEEF-vdW and r²SCAN+rVV10 single points on a slab in VASP, 6 runs (42 to 43 atoms): 2,179 to 3,314 s each on 16 vCPUs (AMD EPYC).", "rev-vdW-DF2 test for spin in VASP (42 atoms): 726 s on 16 vCPUs (Intel Xeon).", "rev-vdW-DF2 test for spin, force constants of a guest, and single point without it in VASP, 5 runs (43 atoms): 2,071 to 3,597 s each on 16 vCPUs (AMD EPYC, Intel Xeon).", "rev-vdW-DF2 search for a saddle in VASP, with the learned potential PET-MAD choosing the steps, 5 runs (43 atoms): 637 to 981 s each on 16 vCPUs (AMD EPYC, Intel Xeon).", "rev-vdW-DF2 relaxations from a saddle's two sides in VASP, with the learned potential PET-MAD choosing the steps, 2 runs (43 atoms): 1,045 to 1,523 s each on 16 vCPUs (AMD EPYC, Intel Xeon).", "rev-vdW-DF2 relaxation of a molecule, and its single points in four functionals, in VASP (2 atoms): 132 s on 16 vCPUs (AMD EPYC)."]}